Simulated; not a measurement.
{"formula": "BaTa2O6", "space_group": "Pmma", "property": "infrared spectrum", "method": {"name": "r²SCAN, from the harmonic vibrations at Γ and the Born charges", "program": "dft", "known_error": "In our tests of r²SCAN on 200 measured infrared and Raman lines of 41 crystals, half of the frequencies were within 1.6% and nine in ten within 7%, soft ones worst, but no intensity was compared with a measurement."}, "notes": ["By symmetry, the optical modes are 8Ag + 3B1g + 8B2g + 5B3g, seen in Raman spectra alone; 9B1u + 5B2u + 9B3u, seen in infrared spectra alone; and 4Au, seen in neither.", "Only a few kinds of bond are examined in naming a mode's motion, so it may also stretch others.", "The lines are at their harmonic, transverse frequencies, and a negative one is imaginary. Stability away from Γ wasn't calculated. Intensities are areas, averaged over directions and for a mole of the formula as it's written. A relative one has the largest as 100, and is null where symmetry forbids the line. Brackets give the direction of the field that is absorbed. Only the main shares of the kinetic energy are given.", "The values leave out spin–orbit coupling.", "The remaining notes are on the crystal's structure and ground state.", "In a wide-gap oxide of Ti, V, Nb, Ta, Mo or W, the gap in r²SCAN is typically 0 to 15% below the measured edge of absorption, by our tests."], "structure": {"cell": {"a": 10.467, "b": 3.922, "c": 6.194}, "sites": [["Ba", "2e", 0.25, 0, 0.1848], ["Ta", "4j", 0.0759, 0.5, 0.7151], ["O", "2b", 0, 0.5, 0], ["O", "2f", 0.25, 0.5, 0.8377], ["O", "4i", 0.0815, 0, 0.7205], ["O", "4j", 0.1083, 0.5, 0.3975]], "relaxed_in": "r²SCAN", "starting_structure": "a calculated one from the Open Quantum Materials Database"}, "values": {"infrared_active_lines": 23, "strongest_line_cm-1": null, "as_calculated_for_the_unstable_structure": {"strongest_line_cm-1": 9, "its_intensity_km_per_mol": 3752, "total_intensity_km_per_mol": 16019, "highest_polar_longitudinal_frequency_cm-1": 922, "lines": [{"frequency_cm-1": -45, "symmetry": "B3u (∥ a)", "relative_intensity": 5, "raman_active": false, "kinetic_energy": "O 42%, Ta 34%, Ba 24%"}, {"frequency_cm-1": -37, "symmetry": "B1g", "relative_intensity": null, "raman_active": true, "kinetic_energy": "Ta 100%"}, {"frequency_cm-1": -33, "symmetry": "B3g", "relative_intensity": null, "raman_active": true, "kinetic_energy": "Ta 100%"}, {"frequency_cm-1": 9, "symmetry": "B2u (∥ b)", "relative_intensity": 100, "raman_active": false, "kinetic_energy": "O 61%, Ta 31%"}, {"frequency_cm-1": 19, "symmetry": "Au", "relative_intensity": null, "raman_active": false, "kinetic_energy": "Ta 100%"}, {"frequency_cm-1": 49, "symmetry": "B3u (∥ a)", "relative_intensity": 6, "raman_active": false, "kinetic_energy": "Ba 44%, Ta 36%, O 20%"}, {"frequency_cm-1": 56, "symmetry": "B2g", "relative_intensity": null, "raman_active": true, "kinetic_energy": "Ba 89%"}, {"frequency_cm-1": 58, "symmetry": "Ag", "relative_intensity": null, "raman_active": true, "kinetic_energy": "Ba 98%"}, {"frequency_cm-1": 60, "symmetry": "B1u (∥ c)", "relative_intensity": 12, "raman_active": false, "kinetic_energy": "Ba 63%, O 27%"}, {"frequency_cm-1": 73, "symmetry": "B3g", "relative_intensity": null, "raman_active": true, "kinetic_energy": "Ba 99%"}, {"frequency_cm-1": 86, "symmetry": "B2u (∥ b)", "relative_intensity": 20, "raman_active": false, "kinetic_energy": "Ba 69%, O 23%"}, {"frequency_cm-1": 103, "symmetry": "B1u (∥ c)", "relative_intensity": 0, "raman_active": false, "kinetic_energy": "Ta 52%, O 42%"}, {"frequency_cm-1": 120, "symmetry": "B2g", "relative_intensity": null, "raman_active": true, "kinetic_energy": "Ta 69%, O 28%"}, {"frequency_cm-1": 128, "symmetry": "B3u (∥ a)", "relative_intensity": 9, "raman_active": false, "kinetic_energy": "O 56%, Ta 39%"}, {"frequency_cm-1": 147, "symmetry": "Ag", "relative_intensity": null, "raman_active": true, "kinetic_energy": "Ta 56%, O 43%"}, {"frequency_cm-1": 154, "symmetry": "Au", "relative_intensity": null, "raman_active": false, "kinetic_energy": "O 100%"}, {"frequency_cm-1": 182, "symmetry": "B1u (∥ c)", "relative_intensity": 24, "raman_active": false, "kinetic_energy": "O 63%, Ta 31%"}, {"frequency_cm-1": 201, "symmetry": "B2g", "relative_intensity": null, "raman_active": true, "kinetic_energy": "O 50%, Ta 49%"}, {"frequency_cm-1": 207, "symmetry": "Ag", "relative_intensity": null, "raman_active": true, "kinetic_energy": "Ta 57%, O 43%"}, {"frequency_cm-1": 207, "symmetry": "B3u (∥ a)", "relative_intensity": 4, "raman_active": false, "kinetic_energy": "O 94%"}, {"frequency_cm-1": 212, "symmetry": "B1u (∥ c)", "relative_intensity": 19, "raman_active": false, "kinetic_energy": "O 85%"}, {"frequency_cm-1": 249, "symmetry": "B2g", "relative_intensity": null, "raman_active": true, "kinetic_energy": "O 65%, Ta 29%"}, {"frequency_cm-1": 253, "symmetry": "B3u (∥ a)", "relative_intensity": 12, "raman_active": false, "kinetic_energy": "O 81%, Ta 15%"}, {"frequency_cm-1": 257, "symmetry": "B3g", "relative_intensity": null, "raman_active": true, "kinetic_energy": "O 100%"}, {"frequency_cm-1": 260, "symmetry": "Ag", "relative_intensity": null, "raman_active": true, "kinetic_energy": "O 54%, Ta 46%"}, {"frequency_cm-1": 284, "symmetry": "B2u (∥ b)", "relative_intensity": 3, "raman_active": false, "kinetic_energy": "O 99%"}, {"frequency_cm-1": 285, "symmetry": "B1g", "relative_intensity": null, "raman_active": true, "kinetic_energy": "O 100%"}, {"frequency_cm-1": 292, "symmetry": "B3g", "relative_intensity": null, "raman_active": true, "kinetic_energy": "O 99%"}, {"frequency_cm-1": 307, "symmetry": "Au", "relative_intensity": null, "raman_active": false, "kinetic_energy": "O 100%"}, {"frequency_cm-1": 315, "symmetry": "B1u (∥ c)", "relative_intensity": 1, "raman_active": false, "kinetic_energy": "O 98%"}, {"frequency_cm-1": 321, "symmetry": "Ag", "relative_intensity": null, "raman_active": true, "kinetic_energy": "O 88%"}, {"frequency_cm-1": 325, "symmetry": "B2g", "relative_intensity": null, "raman_active": true, "kinetic_energy": "O 57%, Ta 43%"}, {"frequency_cm-1": 340, "symmetry": "B2u (∥ b)", "relative_intensity": 0, "raman_active": false, "kinetic_energy": "O 100%"}, {"frequency_cm-1": 347, "symmetry": "B1u (∥ c)", "relative_intensity": 40, "raman_active": false, "kinetic_energy": "O 81%, Ta 19%"}, {"frequency_cm-1": 408, "symmetry": "Ag", "relative_intensity": null, "raman_active": true, "kinetic_energy": "O 72%, Ta 27%"}, {"frequency_cm-1": 408, "symmetry": "B3u (∥ a)", "relative_intensity": 30, "raman_active": false, "kinetic_energy": "O 92%", "motion": "stretches Ta–O"}, {"frequency_cm-1": 478, "symmetry": "B2g", "relative_intensity": null, "raman_active": true, "kinetic_energy": "O 100%", "motion": "stretches Ta–O"}, {"frequency_cm-1": 479, "symmetry": "B3u (∥ a)", "relative_intensity": 0, "raman_active": false, "kinetic_energy": "O 99%", "motion": "stretches Ta–O"}, {"frequency_cm-1": 513, "symmetry": "B1u (∥ c)", "relative_intensity": 21, "raman_active": false, "kinetic_energy": "O 100%", "motion": "stretches Ta–O"}, {"frequency_cm-1": 513, "symmetry": "Ag", "relative_intensity": null, "raman_active": true, "kinetic_energy": "O 100%", "motion": "stretches Ta–O"}, {"frequency_cm-1": 513, "symmetry": "B1g", "relative_intensity": null, "raman_active": true, "kinetic_energy": "O 100%", "motion": "stretches Ta–O"}, {"frequency_cm-1": 540, "symmetry": "B3g", "relative_intensity": null, "raman_active": true, "kinetic_energy": "O 100%", "motion": "stretches Ta–O"}, {"frequency_cm-1": 551, "symmetry": "Au", "relative_intensity": null, "raman_active": false, "kinetic_energy": "O 100%", "motion": "stretches Ta–O"}, {"frequency_cm-1": 563, "symmetry": "B1u (∥ c)", "relative_intensity": 7, "raman_active": false, "kinetic_energy": "O 90%", "motion": "stretches Ta–O"}, {"frequency_cm-1": 567, "symmetry": "B2u (∥ b)", "relative_intensity": 69, "raman_active": false, "kinetic_energy": "O 100%", "motion": "stretches Ta–O"}, {"frequency_cm-1": 583, "symmetry": "B2g", "relative_intensity": null, "raman_active": true, "kinetic_energy": "O 99%", "motion": "stretches Ta–O"}, {"frequency_cm-1": 631, "symmetry": "Ag", "relative_intensity": null, "raman_active": true, "kinetic_energy": "O 99%", "motion": "stretches Ta–O"}, {"frequency_cm-1": 636, "symmetry": "B3u (∥ a)", "relative_intensity": 30, "raman_active": false, "kinetic_energy": "O 99%", "motion": "stretches Ta–O"}, {"frequency_cm-1": 796, "symmetry": "B2g", "relative_intensity": null, "raman_active": true, "kinetic_energy": "O 98%", "motion": "stretches Ta–O"}, {"frequency_cm-1": 873, "symmetry": "B1u (∥ c)", "relative_intensity": 12, "raman_active": false, "kinetic_energy": "O 98%", "motion": "stretches Ta–O"}, {"frequency_cm-1": 879, "symmetry": "B3u (∥ a)", "relative_intensity": 0, "raman_active": false, "kinetic_energy": "O 100%", "motion": "stretches Ta–O"}]}}, "ground_state": {"method": "r²SCAN", "program": "dft", "energy_above_hull_meV_per_atom": 24, "magnetic_order": "none"}, "notes_on_the_results": {"notes": ["No line or strength counts as a value, since the structure is unstable.", "The Born charges, as means over directions and each element's atoms, are 2.86 for Ba, 7.56 for Ta and −3.00 for O. A line's dipole needn't follow from the mean Born charges, since their principal values run from 6.11 to 8.87 for Ta and from −6.77 to −1.28 for O.", "An imaginary frequency means that in r²SCAN the crystal would distort along that vibration. Moving the atoms along the vibration at 45i cm⁻¹ would lower the space group to Pmc2_1.", "The remaining notes are on the crystal's structure and ground state.", "The crystal lies 24 meV per atom above another structure of this formula, one built by analogy with a form of BaNb₂O₆, in space group Pbam."]}, "run_times": {"this_property": ["r²SCAN DFPT Γ-point phonons, permittivity and Born charges with their ground state (18 atoms, 40 k-points, further k-points of its own for the field's response): 53 s on 16 vCPUs (AMD EPYC)."]}}